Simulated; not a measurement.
{"what": "The least recoil energy that knocks OH off a surface, as in sputtering and in the ion step of plasma atomic layer etching", "surface": "α-cristobalite SiO₂(101) with 4.9 single silanols per nm²", "kick": "It's given to the group OH, led by its O, along the outward normal. All its atoms get the same velocity, whereas a real collision usually hits one. Of a recoil of the O alone, only 94% would be the motion of the group as a whole, so its threshold could be quite different.", "series": "Other records change the material, its ending, the modifier, its coverage, the kicked atoms or the angle.", "method": "Born–Oppenheimer molecular dynamics in plane-wave PAW DFT, with r²SCAN in VASP, a cutoff of 400 eV and no dipole correction. It has Γ alone, Gaussian smearing of 0.08 eV, whose free energy it follows, and the PAW files H, O and Si.", "search": "The kicked atoms are given one common velocity, and the rest start still, at 0 K. Velocity Verlet moves them on VASP's forces, with no thermostat and a time step that keeps each move under about 0.1 Å. As bonds stretch, the electrons are solved again from spin-polarised starts, and a lower state is taken. A trial near the threshold then goes back to about where that state became the lower. The energy that it still gains is added to the outward motion of the kicked atoms and their ligands. A trial ends once the leading atom has turned back, or has come clear, with whatever it carries, by 2.5 Å more than the covalent radii's sum and at least 4 Å, or by 0.8 Å less once it's over the whole slab and pulled by under 0.2 eV/Å. One that does neither in 1.6 ps or 700 steps, or that nears the slab's next image, counts as not leaving. One that is clear counts as leaving if it has energy to spare. That is its kinetic energy along the normal, less the binding that remains and the numerical drift of the total energy, of which a hot molecule, or one with atoms that weren't kicked, is charged only its rise's share. The binding comes from the slab and the fragment calculated apart, each neutral and as it stands. Kicks are tried until one that takes it off and one that doesn't lie within 6%. That assumes that a stronger kick never does less, which can fail where the atom runs into others or can take them with it. Where that seemed likely, a weaker kick was tried too.", "limits": "This is one site and one direction, and counts only the first flight. What leaves is taken to be neutral, and the electrons stay in their lowest state that was found. Their total spin is free to change, which a real flight may be too quick for, and would then cost more. There are no vibrations, which would spread the threshold, and no spin–orbit coupling, which would lower it for a heavy open-shell atom. It isn't the ion energy at which sputtering begins, since an ion passes on only part of its energy, and that has to be turned outwards.", "check_against_measurements": "Three thresholds in r²SCAN were checked against electron-beam damage. A threshold's largest part is the energy to free an atom, which was checked by 24 elements' cohesive energies, without zero-point or spin–orbit terms. In r²SCAN those are a mean of 0.36 eV (6%) off, and the differences between elements 0.51 eV (25%), of which 94% have the right sign. The three thresholds meet the marks that were set beforehand, and those differences miss theirs, of 20%. Neither check has a surface of this sort, so it's unchecked.", "slab": "H₁₆O₆₄Si₃₂, over 163 Å². The slab was cut from the bulk crystal, with two sheets of tetrahedra. Its lowest layers are held at the bulk's places, and their cut bonds are capped with H. Its top was annealed with the learned potential PET-MAD-S 1.6, and r²SCAN+rVV10 then chose among several forms. Its lattice is r²SCAN+rVV10's, from our DFT code. Its free atoms were relaxed in r²SCAN in VASP, to a largest force of 0.03 eV/Å.", "threshold_in_r²SCAN": {"eV": 7.14, "between_eV": [6.973, 7.357], "found": "where the spare energy vanishes, by interpolation", "the_O_leaves_just_above_it_as": "OH", "ratio_to_the_frozen_removal_energy": 1.16}, "the_kicked_atoms": {"about": "In r²SCAN, before the kick. Bonds are judged by distance, up to 1.25 times the covalent radii's sum, but none is counted between a compound's cations, and only one for an H on a non-metal. Bader's charges scatter by about 0.1 e between like atoms.", "kicked_mass_Da": 17.0, "depth_of_the_O_under_the_highest_atom_Å": 0.18, "bonds_to_the_rest_Å": {"O–Si": [1.63]}, "bonds_within_the_group_Å": {"O–H": [0.97]}, "Bader_charges_e": {"the_kicked_O": -1.48, "the_whole_group": -0.79, "mean_of_the_atoms_that_hold_it": {"Si": 3.23}}, "the_slab's_gap_on_these_k_points_eV": 6.77}, "frozen_removal_energy": {"about": "The energy to take the kicked atoms far away with every atom frozen, theirs and the slab's, as single points on the r²SCAN structure. The slab and the free atoms are each neutral, and each the lowest that a few starting spins led to. The other methods start from r²SCAN's electronic states, and only rVV10 has long-range dispersion. Nothing relaxes, so it's more than a desorption energy.", "eV": {"r²SCAN": 6.15, "r²SCAN+rVV10": 6.22, "PBEsol": 6.46, "RPBE": 5.73, "HSE06": 6.1}, "the_methods": "agree that it costs energy", "spread_eV": 0.73, "spread_%_of_r²SCAN's": 11.8, "moments_in_r²SCAN_μB": {"free OH": 1, "the slab that is left": 1.0}}, "trials_in_r²SCAN": [{"kick_eV": 6.973, "outcome": "OH comes clear, but would fall back", "after_fs": 100, "steps_calculated": 81, "highest_rise_of_the_group's_centre_Å": 2.82, "kinetic_energy_along_the_normal_eV": 0.04, "binding_that_remains_eV": 0.12, "spare_eV": -0.19, "gained_by_changes_of_spin_state_eV": 0.02, "drift_of_the_total_energy_%_of_the_kick": 1.6}, {"kick_eV": 7.357, "outcome": "OH leaves", "after_fs": 72, "steps_calculated": 59, "highest_rise_of_the_group's_centre_Å": 3.04, "kinetic_energy_along_the_normal_eV": 0.5, "binding_that_remains_eV": 0.13, "spare_eV": 0.24, "gained_by_changes_of_spin_state_eV": 0.03, "drift_of_the_total_energy_%_of_the_kick": 1.7}, {"kick_eV": 8.91, "outcome": "OH leaves", "after_fs": 45, "steps_calculated": 35, "highest_rise_of_the_group's_centre_Å": 2.95, "kinetic_energy_along_the_normal_eV": 2.27, "binding_that_remains_eV": 0.13, "spare_eV": 2.06, "gained_by_changes_of_spin_state_eV": 0.23, "drift_of_the_total_energy_%_of_the_kick": 1.0}], "the_slowest_flight_that_left": {"about": "In r²SCAN, after the kick of 7.357 eV. The rise, the kinetic energy and the pull are along the normal, for the centre of mass of the kicked atoms with any ligands that hung on them, less any that have broken away. Their moment is that within the PAW spheres, which hold only part of it.", "columns": ["fs", "rise_Å", "kinetic_energy_eV", "the_cell's_potential_energy_eV", "pull_back_eV_per_Å", "moment_μB"], "rows": [[6.15, 0.53, 5.58, 1.74, 4.6, 0.0], [13.55, 1.05, 3.34, 3.72, 3.81, 0.0], [22.46, 1.52, 1.82, 5.09, 2.3, 0.42], [35.96, 2.05, 1.0, 5.78, 0.98, 0.63], [50.96, 2.5, 0.68, 6.25, 0.52, 0.66], [70.46, 3.0, 0.5, 6.54, 0.24, 0.72]], "hardest_pull_eV_per_Å": 4.6, "at_a_rise_of_Å": 0.53, "as_OH_comes_clear": {"angle_from_the_normal_deg": 30, "kinetic_energy_of_its_sideways_motion_eV": 0.17, "kinetic_energy_of_its_rotation_and_vibration_eV": 0.0, "kinetic_energy_of_the_slab_eV": 0.27, "largest_move_of_an_atom_of_the_slab_Å": 1.37}}, "tests_of_the_method": {"The frozen removal energy in r²SCAN on a shifted 2×2 mesh": {"eV": 6.15, "difference_eV": 0.0, "difference_%": 0.0}}, "structure": {"about": "In Å, with atoms counted from 0.", "cell": [[12.857, 0.0, 0.0], [-2.052, 12.692, 0.0], [0.0, 0.0, 22.3]], "symbols": ["O", "O", "O", "O", "Si", "Si", "Si", "Si", "O", "O", "O", "O", "Si", "Si", "Si", "Si", "O", "O", "O", "O", "O", "O", "O", "O", "Si", "Si", "Si", "Si", "O", "O", "O", "O", "Si", "Si", "Si", "Si", "O", "O", "O", "O", "O", "O", "O", "O", "O", "O", "O", "O", "O", "O", "O", "O", "Si", "Si", "Si", "Si", "O", "O", "O", "O", "Si", "Si", "Si", "Si", "O", "O", "O", "O", "O", "O", "O", "O", "Si", "Si", "Si", "Si", "O", "O", "O", "O", "Si", "Si", "Si", "Si", "O", "O", "O", "O", "H", "H", "H", "H", "H", "H", "H", "H", "O", "O", "O", "O", "H", "H", "H", "H", "O", "O", "O", "O", "H", "H", "H", "H"], "positions": [[7.535, 10.621, 3.332], [5.86, 1.102, 3.332], [11.262, 7.448, 3.332], [2.133, 4.275, 3.332], [8.264, 12.061, 3.355], [6.589, 2.542, 3.355], [-0.866, 8.888, 3.355], [2.862, 5.715, 3.355], [9.266, 0.518, 3.774], [5.539, 3.691, 3.774], [10.942, 10.037, 3.774], [1.812, 6.864, 3.774], [3.929, 9.813, 3.843], [2.254, 0.294, 3.843], [7.656, 6.64, 3.843], [11.383, 3.467, 3.843], [5.402, 9.162, 3.898], [1.675, 12.335, 3.898], [9.129, 5.989, 3.898], [0.0, 2.816, 3.898], [4.058, 11.358, 4.29], [2.383, 1.84, 4.29], [7.785, 8.186, 4.29], [11.512, 5.013, 4.29], [6.907, 9.536, 4.345], [5.232, 0.017, 4.345], [10.634, 6.363, 4.345], [1.505, 3.19, 4.345], [9.48, 12.096, 4.414], [7.806, 2.577, 4.414], [0.351, 8.923, 4.414], [4.078, 5.75, 4.414], [9.104, 1.719, 4.859], [5.377, 4.892, 4.858], [10.779, 11.238, 4.858], [1.65, 8.065, 4.858], [2.952, 9.02, 4.862], [-0.775, 12.193, 4.862], [6.679, 5.847, 4.862], [10.407, 2.674, 4.862], [6.917, 10.164, 5.831], [5.242, 0.643, 5.832], [10.644, 6.991, 5.831], [1.514, 3.818, 5.831], [8.918, 1.162, 6.367], [5.19, 4.335, 6.366], [10.592, 10.679, 6.366], [1.463, 7.508, 6.366], [5.445, 8.54, 7.279], [1.715, 11.713, 7.281], [9.171, 5.366, 7.28], [0.042, 2.193, 7.28], [6.246, 9.946, 7.276], [4.571, 0.426, 7.277], [9.973, 6.773, 7.276], [0.843, 3.6, 7.276], [5.245, 11.169, 7.604], [3.571, 1.65, 7.607], [8.971, 7.995, 7.606], [-0.158, 4.822, 7.607], [9.369, 1.375, 7.912], [5.642, 4.548, 7.911], [11.043, 10.892, 7.911], [1.915, 7.721, 7.911], [10.84, 0.777, 8.182], [7.112, 3.95, 8.181], [-0.343, 10.294, 8.181], [3.386, 7.124, 8.182], [2.023, 9.286, 8.285], [-1.705, 12.458, 8.283], [5.751, 6.114, 8.284], [9.477, 2.94, 8.285], [4.933, 7.496, 8.417], [1.203, 10.668, 8.419], [8.658, 4.322, 8.418], [12.387, 1.149, 8.418], [7.403, 9.96, 8.406], [5.729, 0.439, 8.408], [11.132, 6.788, 8.406], [2.002, 3.614, 8.407], [5.001, 12.273, 8.766], [3.325, 2.757, 8.766], [8.726, 9.101, 8.765], [-0.402, 5.93, 8.765], [8.314, 0.59, 8.856], [4.586, 3.765, 8.856], [9.988, 10.108, 8.855], [0.86, 6.936, 8.855], [8.755, 12.333, 2.0], [7.08, 2.814, 2.0], [-0.375, 9.16, 2.0], [3.353, 5.987, 2.0], [3.405, 9.703, 2.474], [1.73, 0.184, 2.474], [7.132, 6.53, 2.474], [10.859, 3.357, 2.474], [5.173, 8.167, 9.885], [1.44, 11.337, 9.888], [8.897, 4.994, 9.886], [-0.229, 1.817, 9.887], [6.083, 8.135, 10.221], [2.349, 11.302, 10.226], [9.805, 4.959, 10.225], [0.682, 1.784, 10.221], [4.659, 11.536, 10.176], [2.98, 2.024, 10.178], [8.381, 8.366, 10.177], [-0.746, 5.198, 10.178], [5.018, 10.655, 10.343], [3.345, 1.145, 10.349], [8.743, 7.487, 10.347], [-0.378, 4.322, 10.353]], "held_atoms": [0, 1, 2, 3, 4, 5, 6, 7, 8, 9, 10, 11, 12, 13, 14, 15, 16, 17, 18, 19, 20, 21, 22, 23, 24, 25, 26, 27, 28, 29, 30, 31, 88, 89, 90, 91, 92, 93, 94, 95], "kicked_atoms": [104, 108], "direction_of_the_kick": [0, 0, 1], "moves_of_over_0.2_Å_by_the_end_of_the_trial_at_7.357_eV": {"O 40": [-0.24, 0.06, 0.02], "O 56": [-0.05, -0.23, 0.6], "O 77": [-0.06, -0.13, 0.24], "Si 80": [0.04, 0.04, 0.33], "H 101": [-1.22, -0.42, 0.47], "O 104": [0.09, 0.83, 3.03], "H 108": [0.23, 0.93, 3.18], "H 109": [0.18, 0.18, 0.16]}}, "run_times": ["r²SCAN relaxation in VASP (112 atoms): 807 s on 32 vCPUs (AMD EPYC).", "single point in VASP (r²SCAN), 7 runs (110 to 112 atoms): 66 to 312 s each on 32 vCPUs (AMD EPYC).", "single points of a free atom or molecule in VASP, in several spin states (r²SCAN), 4 runs (2 atoms): 39 to 66 s each on 16 vCPUs (AMD EPYC).", "a leg of a r²SCAN trajectory in VASP, 5 runs (112 atoms): 1,473 to 3,869 s each on 32 vCPUs (AMD EPYC, Intel Xeon).", "single points in VASP (r²SCAN, r²SCAN+rVV10, PBEsol, RPBE), 2 runs (110 to 112 atoms): 265 to 399 s each on 32 vCPUs (AMD EPYC).", "single points of a free atom or molecule in VASP, in several spin states (r²SCAN, r²SCAN+rVV10, PBEsol, RPBE) (2 atoms): 64 s on 16 vCPUs (AMD EPYC).", "r²SCAN single point in VASP, with Bader's charges by critic2 (112 atoms): 136 s on 32 vCPUs (AMD EPYC).", "single points in VASP (r²SCAN, HSE06), 2 runs (110 to 112 atoms): 511 to 691 s each on 32 vCPUs (AMD EPYC).", "single points of a free atom or molecule in VASP, in several spin states (r²SCAN, HSE06) (2 atoms): 73 s on 16 vCPUs (AMD EPYC)."]}